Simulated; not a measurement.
{"formula": "Rb5Ce2Br12", "space_group": "C2/m", "property": "electric field gradients and quadrupole couplings", "method": {"name": "r²SCAN+U (U = 1 eV on Ce)", "program": "dft", "known_error": "In our tests on 74 crystals, none a known magnet or with a U, 83 quadrupole couplings lay typically 10% from the measured ones, but small ones can be far off, and in four salts with nearly degenerate d orbitals Fe's Mössbauer splittings were mostly 1.6 to 3 times too large."}, "notes": ["The gradients are for atoms at rest. Vzz is the tensor's principal value of largest size. A coupling is the size of eQVzz/h, for the isotope's tabulated quadrupole moment Q (Stone, IAEA, INDC(NDS)-0833, 2021). A site's number counts its element's sites in the structure's order.", "Spin–orbit coupling is left out, which can move the gradients at and beside Ce. In our tests it moved some heavy elements' by next to nothing, and Bi's in Bi₂Se₃ by over half.", "The gradients are those of the magnetic state, whose order, uneven filling of the orbitals or slight distortion can give a site a gradient or an asymmetry that the structure's symmetry forbids. Where it makes a site's atoms differ, the largest is given. An NQR line leaves out the hyperfine field of that order, which would split it.", "The remaining notes are on the crystal's structure and ground state.", "r²SCAN+U can choose the wrong magnetic order, or give one to a crystal that really has none."], "caution": "Some of these results are doubtful; see the notes after them.", "structure": {"cell": {"a": 16.633, "b": 10.667, "c": 8.509, "beta": 103.4}, "sites": [["Rb", "2a", 0, 0, 0], ["Rb", "4i", 0.2491, 0, 0.4913], ["Rb", "4i", 0.3631, 0, 0.9801], ["Ce", "4h", 0, 0.2499, 0.5], ["Br", "4i", 0.0808, 0, 0.6614], ["Br", "4i", 0.4633, 0, 0.6689], ["Br", "8j", 0.1039, 0.2003, 0.2736], ["Br", "8j", 0.1555, 0.3027, 0.7256]], "relaxed_in": "r²SCAN+U (U = 1 eV on Ce)", "starting_structure": "a calculated one from the Alexandria database"}, "values": {"sites": {"Rb1": {"Vzz_1e21_V_per_m2": -4.35, "asymmetry": 0.73, "isotope": "87Rb", "quadrupole_coupling_size_MHz": 14.0, "highest_NQR_line_MHz": 7.61}, "Rb2": {"Vzz_1e21_V_per_m2": -3.85, "asymmetry": 0.76, "isotope": "87Rb", "quadrupole_coupling_size_MHz": 12.4, "highest_NQR_line_MHz": 6.79}, "Rb3": {"Vzz_1e21_V_per_m2": 4.63, "asymmetry": 0.81, "isotope": "87Rb", "quadrupole_coupling_size_MHz": 14.9, "highest_NQR_line_MHz": 8.24}, "Ce": {"Vzz_1e21_V_per_m2": null}, "Br1": {"Vzz_1e21_V_per_m2": 13.9, "asymmetry": 0.25, "Vzz_axis": "along b", "isotope": "79Br", "quadrupole_coupling_size_MHz": 104, "highest_NQR_line_MHz": 52.3}, "Br2": {"Vzz_1e21_V_per_m2": 8.51, "asymmetry": 0.88, "Vzz_axis": "along b", "isotope": "79Br", "quadrupole_coupling_size_MHz": 63.5, "highest_NQR_line_MHz": 35.6}, "Br3": {"Vzz_1e21_V_per_m2": 9.21, "asymmetry": 0.49, "Vzz_axis": "towards a neighbouring Ce", "isotope": "79Br", "quadrupole_coupling_size_MHz": 68.8, "highest_NQR_line_MHz": 35.8}, "Br4": {"Vzz_1e21_V_per_m2": 9.4, "asymmetry": 0.4, "Vzz_axis": "towards a neighbouring Ce", "isotope": "79Br", "quadrupole_coupling_size_MHz": 70.2, "highest_NQR_line_MHz": 36.0}}}, "ground_state": {"method": "r²SCAN+U", "program": "dft", "energy_above_hull_meV_per_atom": 87, "magnetic_order": "ferromagnetic", "kind_of_order_is_decided_in_this_method": false}, "notes_on_the_results": {"notes": ["In 10²¹ V/m², Vzz comes out as −5.46 (asymmetry 0.70) at Ce. That isn't given as a value, since the f shell may be partly filled, and this calculation can't be relied on for which of its orbitals are filled.", "By Löwdin's projections, Br1's p orbital along the axis of Vzz holds 1.72 electrons, and the two across it 1.88 each on average; Br3's p orbital along the axis of Vzz holds 1.77 electrons, and the two across it 1.89 each on average; Br4's p orbital along the axis of Vzz holds 1.76 electrons, and the two across it 1.88 each on average. These counts move charge from anions to cations, so they compare only between sites with like neighbours, and to about 0.03 electron. In our tests an imbalance of under 0.2 electron followed the gradient poorly.", "At Rb1, Rb2 and Rb3, a coarser mesh of k-points may change the gradient by up to a quarter, or by 0.04 × 10²¹ V/m² where it is small.", "Where the asymmetry is near 1, Vzz's sign and axis say little.", "The remaining notes are on the crystal's structure and ground state.", "The magnetic order is undecided, since the lowest states are too close to rank with confidence.", "The electrons with a U may settle in several states, and this is the lowest that a search found in this cell.", "The crystal comes out as a metal with its U, which suits insulators: a U favours moments, and an order of charges or orbitals that would open a gap can be missed."]}, "run_times": {"this_property": ["r²SCAN+U single point with electric field gradients, 2 runs (19 atoms, spin-polarised): 93 s (126 k-points) and 4.5 min (288 k-points) on 16 vCPUs (Intel Xeon).", "r²SCAN+U single point (19 atoms, 144 k-points, spin-polarised): 2.5 min on 16 vCPUs (Intel Xeon).", "Together these used 2.3 vCPU-hours."]}}